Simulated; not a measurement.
{"material": "Pnma CoB(110) on R-3m PtCoO₂(01-12)", "family": "joints between two conductors", "design": {"substrate": "PtCoO2", "film": "CoB", "fit": 1}, "method": "One abrupt interface between two stoichiometric slabs in vacuum, at 0 K, with the film strained to the substrate. Indices are on the axes of each space group's standard setting. Each crystal was relaxed beforehand in r²SCAN+rVV10 in VASP. The learned potential PET-MAD ranked its faces and endings, and with D3 chose the arrangement, and but for magnetic metals and some other magnets set the film's thinning and inner displacements and each slab's far face, which DFT holds as they are. r²SCAN+rVV10 in our DFT code (PAW, 480 eV, dipole correction) relaxed up to 6 Å on each side of the interface, and the same atoms of each slab alone, for up to three pairs of endings. The values are those of the pair with the highest work of separation less the cost of its two cuts, which is the potential's less what the bare slabs gain in DFT.", "check_against_measurements": {"summary": "The works were compared with published values for 30 pairs. The 6 pairs of solid elements, whose values rest on estimated surface energies, were 0.27 J/m² off (root mean square), but the 24 of a metal on a carbide, nitride or boride, mostly measured as liquid drops and then raised by 28% (the median by which the solid metals' calculated surface energies exceed their liquids' measured surface tensions), were 1.3 J/m² too high on average, and their differences hardly beat predicting none (1.15 against 1.26 J/m²). The work functions of 41 faces, nearly all of elements, were 0.31 eV off, and 0.11 eV too low on average. Works between other compounds, and the distance, are unchecked. About a fifth of the library was added after this comparison: most of its magnets, ordered alloys and semimetals, every crystal of over 24 atoms, and those with Pr, Nd or a noble gas.", "properties": {"work of separation": {"bar": "missed, with an error in a change of 1.18 J/m², against a bar of 0.45 and 1.44 for predicting no change", "least_change_taken_as_resolved": "1.45 J/m²"}, "contact potential": {"bar": "missed, with an error in a change of 0.41 eV, against a bar of 0.30 and 0.82 for predicting no change", "least_change_taken_as_resolved": "0.45 eV"}}}, "warnings": ["Nothing tests how far the two crystals would react in time, or whether this interface could be grown. Other faces, endings or oxygen contents can give very different values."], "substrate": {"formula": "PtCoO2", "space_group": "R-3m", "lattice_lengths_A": [2.815, 2.815, 17.819], "face": "(01-12)", "cells_in_the_ending": 1, "outer_planes_before_relaxing": "O, PtCo at 0.5 Å, O at 1.1 Å, O at 2.4 Å", "on_the_relaxed_bare_face": "each element's outermost atom lies at a depth of 0.0 Å for O, 0.5 Å for Co and 0.6 Å for Pt", "bare_work_function_eV": 5.0}, "film": {"formula": "CoB", "space_group": "Pnma", "lattice_lengths_A": [5.106, 3.041, 3.88], "face": "(110)", "cells_in_the_ending": 1, "outer_planes_before_relaxing": "Co, B₂ at 0.5 Å, Co at 0.9 Å, Co at 1.3 Å", "on_the_relaxed_bare_face": "each element's outermost atom lies at a depth of 0.0 Å for Co and 0.2 Å for B", "note": "The lattice lengths are the unstrained crystal's, and the bare levels the strained film's.", "bare_work_function_eV": 5.27}, "fit": "3 cells of CoB(110) on 4 of PtCoO₂(01-12), with [1-10] along [01-1-1], in 69.3 Å² and 176 atoms; the film is strained by +3.6% and −3.2% in the plane and +0.4% along its normal", "values": {"work_of_separation_J_per_m2": 2.66, "shortest_distance_across_A": 1.48, "contact_potential_eV": 0.27}, "standard_errors": {}, "definitions": {"work_of_separation_J_per_m2": "The energy to part the interface into two relaxed slabs, with the film still strained.", "shortest_distance_across_A": "The shortest distance between an atom of the substrate and one of the film.", "contact_potential_eV": "The film's work function less the substrate's, on the bare faces that join."}, "search": ["the learned potential PET-MAD, with D3's dispersion, relaxed 32 placings of 2 pairs of endings, and has a work of separation of 2.84 J/m² for this one", "PtCoO₂ ends, before relaxing and in one cell of its face, in O, PtCo at 0.5 Å, O at 1.1 Å, O at 2.4 Å", "CoB ends, before relaxing and in one cell of its face, in Co, B₂ at 0.5 Å, Co at 0.9 Å, Co at 1.3 Å"], "other_endings": ["in the same DFT with CoB ending in B, Co at 0.4 Å, Co at 0.8 Å, B₂ at 1.2 Å (the cut goes through a plane of B₂, and leaves it partly filled, with B), which ranks 0.30 J/m² behind: contact potential +0.31 eV and work of separation 2.48 J/m², with a bare work function of 5.31 eV for CoB and Co–O nearest across (its joined cell's furthest atom, of Co, moved 0.27 Å)"], "bonding": "shortest distance across 1.48 Å (B–O, the film's atom first); contacts within 1.17 times their covalent radii and 0.7 Å of both atoms' shortest: B–O 4.3 per nm² at 1.48–1.50 Å, Co–O 1.4 per nm² at 1.86 Å, B–Pt 4.3 per nm² at 2.22–2.33 Å, Co–Co 10.1 per nm² at 2.44–2.75 Å, Co–Pt 4.3 per nm² at 2.45–2.65 Å", "structure": {"cell_A": [[0.0, 6.158, 0.0], [-11.261, 0.0, 0.0], [0.0, 0.0, 34.56]], "symbols": "O Co Pt O O Co Pt O O Co Pt O O Co Pt O O Co Pt O O Co Pt O O Co Pt O O Co Pt O O Co Pt O O Co Pt O O Co Pt O O Co Pt O O Co Pt O O Co Pt O O Co Pt O O Co Pt O O Co Pt O O Co Pt O O Co Pt O O Co Pt O Co B B Co Co B B Co Co B B Co Co B B Co Co B B Co Co B B Co Co B B Co Co B B Co Co B B Co Co B B Co Co B B Co Co B B Co Co B B Co Co B B Co Co B B Co Co B B Co Co B B Co Co B B Co Co B B Co Co B B Co Co B B Co Co B B Co Co B B Co Co B B Co", "substrate_atoms": 80, "positions_from_the_learned_potential_A": [[-7.04, 2.41, 6.65], [-8.44, 3.49, 7.16], [-7.04, 0.53, 7.2], [-7.04, 4.72, 7.61], [-8.45, 3.09, 8.96], [-7.04, 4.24, 9.46], [-8.45, 1.15, 9.51], [-8.45, 5.38, 10.0], [-7.04, 3.73, 11.29], [-8.45, 4.87, 11.81], [-7.04, 1.79, 11.81], [-7.04, 6.02, 12.35], [-8.44, 4.38, 13.64], [-7.04, 5.53, 14.18], [-8.46, 2.43, 14.16], [-8.45, 0.52, 14.72], [-7.04, 5.02, 16.01], [-8.46, 6.14, 16.62], [-7.04, 3.05, 16.46], [-7.02, 1.12, 17.12], [-4.22, 2.41, 6.65], [-5.63, 3.49, 7.16], [-4.22, 0.53, 7.2], [-4.22, 4.72, 7.61], [-5.63, 3.09, 8.96], [-4.22, 4.24, 9.46], [-5.63, 1.15, 9.51], [-5.63, 5.38, 10.0], [-4.22, 3.73, 11.29], [-5.63, 4.87, 11.81], [-4.22, 1.79, 11.81], [-4.23, 6.02, 12.34], [-5.64, 4.37, 13.64], [-4.23, 5.51, 14.15], [-5.62, 2.43, 14.16], [-5.62, 0.51, 14.72], [-4.23, 5.01, 15.98], [-5.6, 6.13, 16.61], [-4.24, 3.11, 16.6], [-4.11, 1.1, 17.13], [-1.41, 2.41, 6.65], [-2.81, 3.49, 7.16], [-1.41, 0.53, 7.2], [-1.41, 4.72, 7.61], [-2.81, 3.09, 8.96], [-1.41, 4.24, 9.46], [-2.82, 1.15, 9.51], [-2.81, 5.38, 10.0], [-1.41, 3.73, 11.29], [-2.82, 4.87, 11.81], [-1.41, 1.79, 11.81], [-1.41, 6.02, 12.32], [-2.82, 4.37, 13.63], [-1.41, 5.51, 14.12], [-2.82, 2.44, 14.17], [-2.82, 0.5, 14.65], [-1.4, 4.98, 15.91], [-2.78, 6.12, 16.47], [-1.4, 3.09, 16.57], [-1.42, 1.09, 16.97], [-9.85, 2.41, 6.65], [-11.26, 3.49, 7.16], [-9.85, 0.53, 7.2], [-9.85, 4.72, 7.61], [-11.26, 3.09, 8.96], [-9.85, 4.24, 9.46], [-0.0, 1.15, 9.51], [-11.26, 5.38, 10.0], [-9.85, 3.73, 11.29], [0.0, 4.87, 11.81], [-9.85, 1.79, 11.81], [-9.85, 6.02, 12.34], [-11.25, 4.37, 13.63], [-9.84, 5.52, 14.15], [-11.26, 2.44, 14.15], [-11.26, 0.51, 14.64], [-9.84, 5.04, 15.98], [-0.03, 6.14, 16.47], [-9.84, 3.13, 16.58], [-9.97, 1.15, 17.13], [-9.92, 2.06, 27.91], [-0.54, 2.68, 27.73], [-9.88, 0.09, 27.55], [-0.53, 0.68, 27.13], [-8.97, 4.46, 26.9], [-10.84, 5.11, 26.6], [-8.98, 2.39, 26.26], [-10.86, 3.09, 25.92], [-9.92, 0.58, 25.51], [-0.53, 1.27, 25.17], [-9.91, 4.68, 25.03], [-0.54, 5.33, 24.63], [-8.95, 2.91, 24.26], [-10.83, 3.61, 23.87], [-8.95, 0.81, 23.69], [-10.81, 1.5, 23.33], [-9.93, 5.23, 22.95], [-0.52, 5.91, 22.56], [-9.92, 3.12, 22.41], [-0.54, 3.8, 22.04], [-8.96, 1.37, 21.66], [-10.85, 2.04, 21.26], [-8.96, 5.43, 21.11], [-10.87, 6.1, 20.67], [-9.9, 3.67, 20.39], [-0.52, 4.34, 20.0], [-9.88, 1.62, 19.8], [-0.47, 2.31, 19.43], [-8.88, 6.06, 19.16], [-10.56, 0.73, 18.43], [-8.99, 3.96, 18.5], [-10.83, 4.75, 18.4], [-2.42, 2.06, 27.91], [-4.3, 2.68, 27.73], [-2.37, 0.09, 27.55], [-4.28, 0.68, 27.13], [-1.46, 4.46, 26.9], [-3.34, 5.11, 26.6], [-1.47, 2.39, 26.26], [-3.35, 3.09, 25.92], [-2.41, 0.58, 25.51], [-4.28, 1.27, 25.17], [-2.4, 4.68, 25.03], [-4.29, 5.33, 24.63], [-1.44, 2.91, 24.26], [-3.32, 3.61, 23.87], [-1.44, 0.81, 23.69], [-3.3, 1.5, 23.33], [-2.42, 5.23, 22.95], [-4.26, 5.9, 22.57], [-2.41, 3.11, 22.41], [-4.29, 3.8, 22.03], [-1.44, 1.36, 21.63], [-3.31, 2.02, 21.25], [-1.46, 5.44, 21.1], [-3.28, 6.11, 20.66], [-2.38, 3.65, 20.38], [-4.28, 4.34, 20.02], [-2.42, 1.64, 19.67], [-4.3, 2.32, 19.48], [-1.47, 0.24, 18.64], [-3.58, 0.67, 18.47], [-1.45, 4.01, 18.52], [-3.28, 4.71, 18.4], [-6.17, 2.06, 27.91], [-8.05, 2.68, 27.73], [-6.13, 0.09, 27.55], [-8.03, 0.68, 27.13], [-5.21, 4.46, 26.9], [-7.09, 5.11, 26.6], [-5.23, 2.39, 26.26], [-7.1, 3.09, 25.92], [-6.16, 0.58, 25.51], [-8.04, 1.27, 25.17], [-6.15, 4.68, 25.03], [-8.04, 5.33, 24.63], [-5.19, 2.91, 24.26], [-7.08, 3.61, 23.87], [-5.2, 0.81, 23.69], [-7.06, 1.5, 23.33], [-6.18, 5.23, 22.95], [-8.04, 5.9, 22.59], [-6.16, 3.12, 22.41], [-8.05, 3.8, 22.03], [-5.18, 1.36, 21.64], [-7.08, 2.04, 21.28], [-5.2, 5.43, 21.12], [-7.08, 6.12, 20.8], [-6.15, 3.67, 20.37], [-8.03, 4.34, 19.99], [-6.17, 1.61, 19.78], [-8.02, 2.3, 19.49], [-5.26, 6.02, 19.17], [-7.08, 0.69, 18.52], [-5.2, 3.97, 18.49], [-7.08, 4.68, 18.32]], "relaxed_positions_A": [[-7.04, 2.41, 6.65], [-8.44, 3.49, 7.16], [-7.04, 0.53, 7.2], [-7.04, 4.72, 7.61], [-8.45, 3.09, 8.96], [-7.04, 4.24, 9.46], [-8.45, 1.15, 9.51], [-8.45, 5.38, 10.0], [-7.04, 3.73, 11.29], [-8.45, 4.87, 11.81], [-7.04, 1.79, 11.81], [-7.04, 6.02, 12.34], [-8.44, 4.38, 13.64], [-7.04, 5.54, 14.18], [-8.46, 2.44, 14.15], [-8.45, 0.53, 14.7], [-7.04, 5.03, 16.01], [-8.47, 6.16, 16.63], [-7.04, 3.08, 16.46], [-7.02, 1.14, 17.14], [-4.22, 2.41, 6.65], [-5.63, 3.49, 7.16], [-4.22, 0.53, 7.2], [-4.22, 4.72, 7.61], [-5.63, 3.09, 8.96], [-4.22, 4.24, 9.46], [-5.63, 1.15, 9.51], [-5.63, 5.38, 10.0], [-4.22, 3.73, 11.29], [-5.63, 4.87, 11.81], [-4.22, 1.79, 11.81], [-4.23, 6.02, 12.34], [-5.64, 4.37, 13.64], [-4.23, 5.52, 14.16], [-5.62, 2.43, 14.15], [-5.62, 0.52, 14.71], [-4.24, 5.01, 15.98], [-5.61, 6.14, 16.63], [-4.25, 3.11, 16.58], [-4.1, 1.12, 17.14], [-1.41, 2.41, 6.65], [-2.81, 3.49, 7.16], [-1.41, 0.53, 7.2], [-1.41, 4.72, 7.61], [-2.81, 3.09, 8.96], [-1.41, 4.24, 9.46], [-2.82, 1.15, 9.51], [-2.81, 5.38, 10.0], [-1.41, 3.73, 11.29], [-2.82, 4.87, 11.81], [-1.41, 1.79, 11.81], [-1.41, 6.02, 12.32], [-2.82, 4.37, 13.63], [-1.4, 5.52, 14.13], [-2.82, 2.44, 14.15], [-2.82, 0.51, 14.64], [-1.4, 5.0, 15.91], [-2.78, 6.13, 16.48], [-1.4, 3.09, 16.54], [-1.43, 1.1, 17.0], [-9.85, 2.41, 6.65], [-11.26, 3.49, 7.16], [-9.85, 0.53, 7.2], [-9.85, 4.72, 7.61], [-11.26, 3.09, 8.96], [-9.85, 4.24, 9.46], [-0.0, 1.15, 9.51], [-11.26, 5.38, 10.0], [-9.85, 3.73, 11.29], [0.0, 4.87, 11.81], [-9.85, 1.79, 11.81], [-9.85, 6.02, 12.33], [-11.25, 4.37, 13.63], [-9.84, 5.53, 14.16], [-11.26, 2.44, 14.15], [-11.26, 0.52, 14.64], [-9.84, 5.05, 15.99], [-0.04, 6.14, 16.5], [-9.84, 3.15, 16.59], [-9.98, 1.17, 17.15], [-9.92, 2.07, 27.98], [-0.54, 2.69, 27.8], [-9.88, 0.1, 27.62], [-0.52, 0.69, 27.2], [-8.97, 4.47, 26.96], [-10.84, 5.13, 26.67], [-8.98, 2.41, 26.32], [-10.85, 3.1, 25.99], [-9.92, 0.59, 25.57], [-0.53, 1.28, 25.23], [-9.91, 4.69, 25.1], [-0.53, 5.35, 24.7], [-8.95, 2.92, 24.32], [-10.83, 3.62, 23.94], [-8.95, 0.82, 23.75], [-10.81, 1.51, 23.39], [-9.93, 5.24, 23.01], [-0.51, 5.92, 22.61], [-9.9, 3.12, 22.47], [-0.53, 3.81, 22.09], [-8.97, 1.35, 21.71], [-10.85, 2.05, 21.31], [-8.98, 5.44, 21.17], [-10.88, 6.09, 20.7], [-9.89, 3.67, 20.43], [-0.53, 4.33, 20.05], [-9.87, 1.61, 19.85], [-0.45, 2.29, 19.47], [-8.87, 6.03, 19.19], [-10.54, 0.74, 18.47], [-9.0, 3.95, 18.55], [-10.83, 4.76, 18.46], [-2.41, 2.07, 27.98], [-4.29, 2.69, 27.8], [-2.37, 0.1, 27.62], [-4.28, 0.69, 27.2], [-1.46, 4.47, 26.96], [-3.33, 5.13, 26.67], [-1.47, 2.41, 26.32], [-3.35, 3.1, 25.99], [-2.41, 0.59, 25.57], [-4.28, 1.28, 25.23], [-2.4, 4.69, 25.1], [-4.29, 5.35, 24.7], [-1.44, 2.92, 24.32], [-3.32, 3.62, 23.94], [-1.44, 0.82, 23.75], [-3.3, 1.51, 23.39], [-2.42, 5.24, 23.01], [-4.26, 5.91, 22.62], [-2.38, 3.11, 22.46], [-4.27, 3.8, 22.08], [-1.45, 1.35, 21.68], [-3.32, 2.02, 21.31], [-1.47, 5.43, 21.15], [-3.3, 6.1, 20.71], [-2.37, 3.64, 20.41], [-4.27, 4.33, 20.06], [-2.42, 1.62, 19.73], [-4.29, 2.28, 19.55], [-1.5, 0.24, 18.65], [-3.62, 0.67, 18.48], [-1.44, 4.06, 18.53], [-3.29, 4.67, 18.41], [-6.17, 2.07, 27.98], [-8.05, 2.69, 27.8], [-6.12, 0.1, 27.62], [-8.03, 0.69, 27.2], [-5.21, 4.47, 26.96], [-7.09, 5.13, 26.67], [-5.22, 2.41, 26.32], [-7.1, 3.1, 25.99], [-6.16, 0.59, 25.57], [-8.03, 1.28, 25.23], [-6.15, 4.69, 25.1], [-8.04, 5.35, 24.7], [-5.19, 2.92, 24.32], [-7.08, 3.62, 23.94], [-5.19, 0.82, 23.75], [-7.06, 1.51, 23.39], [-6.17, 5.24, 23.01], [-8.03, 5.9, 22.65], [-6.14, 3.12, 22.47], [-8.03, 3.81, 22.09], [-5.19, 1.36, 21.71], [-7.08, 2.04, 21.34], [-5.21, 5.43, 21.17], [-7.09, 6.11, 20.85], [-6.14, 3.65, 20.42], [-8.01, 4.32, 20.06], [-6.16, 1.57, 19.83], [-8.01, 2.29, 19.55], [-5.27, 5.97, 19.18], [-7.09, 0.7, 18.54], [-5.2, 3.95, 18.54], [-7.1, 4.62, 18.36]], "largest_force_eV_per_A": 0.02}, "run_times": ["structure search with the learned potential PET-MAD and D3 (176 atoms): 369 s on 16 vCPUs (AMD EPYC).", "r²SCAN+rVV10 relaxation of a slab in our DFT code, 5 runs (80 to 176 atoms): 133 to 644 s each on 16 vCPUs (AMD EPYC, Intel Xeon).", "r²SCAN+rVV10 single point of a slab in our DFT code, 5 runs (80 to 176 atoms): 97 to 514 s each on 16 vCPUs (AMD EPYC)."]}